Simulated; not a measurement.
{"material": "amorphous Ta₀.₆Ti₀.₄O₁.₆₇N₀.₄₂ on GaN", "family": "amorphous insulators on GaN and silicon carbide", "design": {"channel": "GaN", "host": "Ta", "guest": "Ti", "share": 0.4, "nitrogen": 0.2}, "what": "one cell of amorphous Ta₀.₆Ti₀.₄O₁.₆₇N₀.₄₂", "formula": "Ta20Ti13N14O55", "method": "Quenched from the melt with the learned potential PET-MAD, which also gave the vibrations, and relaxed with its cell in r²SCAN (our DFT code). The gap with vibrations is from one snapshot, so its difference from the gap at rest is noisy. A gap is at Γ. It passes over one filled level for every 20 anions, and up to as many empty ones that are spread over fewer than ten atoms. The optical permittivity is from r²SCAN in VASP.", "check_against_measurements": {"summary": "Barriers for holes were compared with 18 photoemission values from three groups, mostly of simple oxides on GaN. A change of insulator within one group's values was 0.63 eV off, against 1.03 eV for predicting no change, but among the metal oxides alone it was hardly better than predicting no change. Barriers for electrons failed the same check (1.6 eV off, no better than no change), and oxynitrides, the interface's own dipole and the other properties are unchecked.", "properties": {"barrier for holes": {"bar": "missed, with an error in a change of 0.63 eV, where 0.5 was allowed and predicting no change gives 1.03", "least_change_taken_as_resolved": "0.65 eV"}}, "failed": {"barrier for electrons": "an error in a change of 1.63 eV, against a bar of 0.50 and 1.60 for predicting no change"}}, "known_limit": "Against 12 measured cases on GaN and SiC, ten of this method's conduction edges were within about 0.8 eV, as often high as low. MgO's was about 3 eV too low, and that of an oxide of Al and Ti 1.5 eV too high. So a change in the barrier for electrons between insulators was no better than predicting none.", "caveats": ["By our own rule, a cell is partly crystallised if its cations' strongest Bragg peak is over half a perfect crystal's. Glassy ones have 0.15 to 0.4 of it, and some lie between.", "The hybrid's gaps of these glasses can miss those of real films by about 2 eV either way. Silica's is 9.9 eV against a measured 8.9 (Afanas'ev and Stesmans, 2000), and MgO's barriers on GaN are 2.3 eV for holes and 0.1 for electrons, against a measured 1.2 and 2.8 (Supardan and colleagues, 2019)."], "quench_ps": 14.1, "partly_crystallised": false, "density_g_cm3": 5.957, "optical_permittivity_zz": 4.944, "gap_ev": {"r2scan": 2.842, "hse06": 3.802, "dielectric_dependent_pbe0": 4.156, "dielectric_dependent_pbe0_with_vibrations": 4.038}, "cations": {"Ta": {"anions_around": 5.3, "median_bond_angstrom": 1.966}, "Ti": {"anions_around": 5.154, "median_bond_angstrom": 1.931}}, "largest_force_left_ev_angstrom": 0.06, "structure_from_learned_potential": {"lattice_angstrom": [[11.407, 0.0, 0.0], [0.0, 11.407, 0.0], [0.0, 0.0, 11.407]], "sites_fractional": [["O", 0.8987, 0.9587, 0.474], ["Ta", 0.4457, 0.096, 0.1627], ["Ta", 0.4248, 0.6581, 0.5338], ["Ta", 0.8788, 0.5899, 0.8158], ["O", 0.0217, 0.0338, 0.7274], ["O", 0.6891, 0.3525, 0.327], ["O", 0.9789, 0.458, 0.8808], ["Ta", 0.5355, 0.1392, 0.881], ["Ta", 0.8369, 0.2023, 0.9029], ["Ti", 0.4727, 0.3296, 0.0716], ["O", 0.7933, 0.9295, 0.158], ["N", 0.0702, 0.4629, 0.4303], ["Ta", 0.5892, 0.6567, 0.7287], ["Ti", 0.4971, 0.943, 0.4167], ["O", 0.0087, 0.604, 0.0678], ["O", 0.8319, 0.9024, 0.7766], ["O", 0.5309, 0.9388, 0.1326], ["O", 0.68, 0.6705, 0.1751], ["Ta", 0.9985, 0.8736, 0.7614], ["O", 0.6884, 0.2164, 0.8343], ["Ti", 0.4591, 0.9275, 0.6722], ["Ta", 0.1273, 0.1016, 0.2814], ["O", 0.3515, 0.4486, 0.9987], ["O", 0.3794, 0.3227, 0.6954], ["N", 0.5936, 0.6711, 0.5266], ["O", 0.4155, 0.0312, 0.5289], ["O", 0.0742, 0.6876, 0.4153], ["O", 0.3901, 0.8471, 0.333], ["O", 0.3888, 0.814, 0.5695], ["Ta", 0.631, 0.592, 0.0367], ["N", 0.9853, 0.5454, 0.6712], ["O", 0.216, 0.661, 0.978], ["Ti", 0.8863, 0.1079, 0.4098], ["N", 0.1807, 0.0945, 0.8995], ["O", 0.2248, 0.5009, 0.7544], ["N", 0.1263, 0.8625, 0.8727], ["N", 0.087, 0.1001, 0.1129], ["Ta", 0.1693, 0.2216, 0.0218], ["O", 0.5633, 0.5956, 0.8819], ["O", 0.6446, 0.0087, 0.906], ["N", 0.5276, 0.0616, 0.3141], ["O", 0.5885, 0.4398, 0.0829], ["Ti", 0.0017, 0.8393, 0.4616], ["O", 0.4141, 0.0481, 0.969], ["O", 0.4604, 0.643, 0.0924], ["O", 0.351, 0.9071, 0.785], ["Ta", 0.2541, 0.8562, 0.2426], ["O", 0.0713, 0.3541, 0.0674], ["O", 0.2497, 0.4762, 0.209], ["Ta", 0.9411, 0.4557, 0.0607], ["O", 0.612, 0.9121, 0.5376], ["N", 0.4765, 0.2618, 0.2288], ["Ti", 0.836, 0.3941, 0.3557], ["N", 0.3243, 0.5738, 0.4312], ["O", 0.8248, 0.5097, 0.4636], ["O", 0.0889, 0.302, 0.6309], ["O", 0.4593, 0.291, 0.8991], ["N", 0.7501, 0.6265, 0.7212], ["O", 0.9608, 0.2424, 0.8073], ["Ta", 0.3717, 0.1989, 0.5888], ["N", 0.5757, 0.8233, 0.7512], ["O", 0.8377, 0.3141, 0.0164], ["O", 0.6391, 0.8329, 0.3333], ["O", 0.89, 0.45, 0.2169], ["O", 0.0157, 0.8569, 0.0911], ["Ta", 0.6598, 0.8423, 0.1587], ["Ti", 0.3257, 0.3911, 0.8338], ["Ti", 0.0678, 0.7424, 0.9859], ["Ti", 0.9442, 0.9958, 0.1101], ["N", 0.9491, 0.7281, 0.8658], ["O", 0.1214, 0.9129, 0.3352], ["Ta", 0.5839, 0.2232, 0.3573], ["O", 0.2733, 0.8913, 0.0795], ["O", 0.481, 0.0939, 0.7285], ["Ta", 0.2665, 0.9538, 0.921], ["O", 0.0489, 0.8183, 0.6116], ["Ta", 0.0852, 0.4175, 0.7514], ["O", 0.882, 0.0615, 0.9768], ["O", 0.2666, 0.2656, 0.4834], ["Ta", 0.1924, 0.5645, 0.3403], ["O", 0.7337, 0.1352, 0.3936], ["O", 0.1423, 0.2624, 0.2928], ["Ta", 0.3068, 0.589, 0.0919], ["N", 0.1858, 0.3102, 0.8593], ["O", 0.3197, 0.2208, 0.084], ["O", 0.4374, 0.5834, 0.6782], ["O", 0.5118, 0.2501, 0.4997], ["O", 0.6751, 0.7804, 0.9917], ["O", 0.919, 0.2757, 0.4279], ["Ti", 0.6953, 0.8731, 0.8562], ["O", 0.9432, 0.0708, 0.2653], ["O", 0.0689, 0.123, 0.4464], ["O", 0.2431, 0.1195, 0.6655], ["Ti", 0.1055, 0.2907, 0.4558], ["Ti", 0.1195, 0.1569, 0.7539], ["Ta", 0.9682, 0.578, 0.5066], ["N", 0.2249, 0.6958, 0.2218], ["O", 0.2907, 0.0524, 0.2463], ["O", 0.7898, 0.5464, 0.9708], ["O", 0.5623, 0.1808, 0.0542], ["O", 0.8668, 0.7364, 0.4766], ["Ti", 0.6963, 0.7866, 0.477]]}, "structure_after_r2scan": {"lattice_angstrom": [[11.188, 0.199, 0.139], [0.199, 11.602, 0.165], [0.139, 0.165, 11.426]], "sites_fractional": [["O", 0.8987, 0.9554, 0.479], ["Ta", 0.4492, 0.0976, 0.1579], ["Ta", 0.4211, 0.6618, 0.5376], ["Ta", 0.8837, 0.5975, 0.8176], ["O", 0.0164, 0.0384, 0.728], ["O", 0.6818, 0.3568, 0.3309], ["O", 0.9823, 0.4616, 0.8815], ["Ta", 0.5349, 0.1348, 0.8753], ["Ta", 0.836, 0.2094, 0.9072], ["Ti", 0.4747, 0.3299, 0.0652], ["O", 0.7923, 0.9288, 0.1565], ["N", 0.0725, 0.4611, 0.4301], ["Ta", 0.5881, 0.6633, 0.7287], ["Ti", 0.4993, 0.9442, 0.4096], ["O", 0.0056, 0.6025, 0.0665], ["O", 0.8308, 0.9035, 0.7672], ["O", 0.5273, 0.9352, 0.1352], ["O", 0.6763, 0.6688, 0.175], ["Ta", 0.0007, 0.8782, 0.7587], ["O", 0.689, 0.2126, 0.8332], ["Ti", 0.4522, 0.9276, 0.668], ["Ta", 0.13, 0.0994, 0.2836], ["O", 0.3499, 0.4498, 0.9945], ["O", 0.3806, 0.316, 0.6919], ["N", 0.593, 0.6773, 0.5299], ["O", 0.4129, 0.0283, 0.5262], ["O", 0.0763, 0.683, 0.4192], ["O", 0.3936, 0.8391, 0.3416], ["O", 0.3779, 0.8124, 0.5818], ["Ta", 0.6267, 0.5933, 0.039], ["N", 0.9823, 0.5433, 0.6706], ["O", 0.2158, 0.665, 0.977], ["Ti", 0.8901, 0.1049, 0.4157], ["N", 0.1731, 0.0977, 0.9008], ["O", 0.2237, 0.4932, 0.7446], ["N", 0.122, 0.8701, 0.8788], ["N", 0.0895, 0.1001, 0.116], ["Ta", 0.1678, 0.2222, 0.0218], ["O", 0.5635, 0.603, 0.8843], ["O", 0.6444, 0.0041, 0.9032], ["N", 0.5334, 0.0632, 0.3091], ["O", 0.5885, 0.4393, 0.0768], ["Ti", 0.0075, 0.838, 0.464], ["O", 0.4116, 0.0505, 0.9693], ["O", 0.4577, 0.6419, 0.0921], ["O", 0.349, 0.9133, 0.7903], ["Ta", 0.2604, 0.85, 0.2447], ["O", 0.069, 0.3531, 0.068], ["O", 0.2566, 0.4767, 0.214], ["Ta", 0.9367, 0.459, 0.0612], ["O", 0.6093, 0.9123, 0.5338], ["N", 0.4777, 0.2609, 0.2214], ["Ti", 0.8297, 0.3957, 0.3599], ["N", 0.3296, 0.5732, 0.4365], ["O", 0.8203, 0.5117, 0.4638], ["O", 0.0863, 0.2981, 0.63], ["O", 0.4625, 0.2901, 0.8965], ["N", 0.7543, 0.6436, 0.7256], ["O", 0.9602, 0.2531, 0.8081], ["Ta", 0.3723, 0.1952, 0.5894], ["N", 0.5735, 0.8258, 0.7499], ["O", 0.8328, 0.3209, 0.0159], ["O", 0.6433, 0.8305, 0.3324], ["O", 0.8851, 0.4491, 0.218], ["O", 0.016, 0.8582, 0.0969], ["Ta", 0.662, 0.8395, 0.1559], ["Ti", 0.326, 0.3893, 0.8293], ["Ti", 0.0663, 0.7454, 0.9882], ["Ti", 0.9456, 0.9976, 0.1136], ["N", 0.9562, 0.7315, 0.8617], ["O", 0.1249, 0.907, 0.3391], ["Ta", 0.5857, 0.2223, 0.3514], ["O", 0.2756, 0.8875, 0.0812], ["O", 0.4815, 0.0928, 0.7247], ["Ta", 0.2618, 0.9563, 0.9257], ["O", 0.0606, 0.8237, 0.6119], ["Ta", 0.0824, 0.413, 0.7481], ["O", 0.8835, 0.0683, 0.9803], ["O", 0.2662, 0.2631, 0.4809], ["Ta", 0.1987, 0.564, 0.3449], ["O", 0.7361, 0.1362, 0.3899], ["O", 0.1436, 0.2563, 0.2918], ["Ta", 0.3049, 0.5865, 0.0907], ["N", 0.188, 0.3079, 0.8578], ["O", 0.3193, 0.221, 0.0837], ["O", 0.4381, 0.5856, 0.6814], ["O", 0.5122, 0.2431, 0.4945], ["O", 0.6759, 0.7803, 0.9909], ["O", 0.9162, 0.2756, 0.4269], ["Ti", 0.6948, 0.8699, 0.8514], ["O", 0.9454, 0.0648, 0.2709], ["O", 0.0682, 0.1201, 0.4486], ["O", 0.2424, 0.1153, 0.6652], ["Ti", 0.1041, 0.29, 0.4542], ["Ti", 0.1144, 0.1562, 0.7523], ["Ta", 0.9642, 0.5759, 0.5059], ["N", 0.2275, 0.6942, 0.2223], ["O", 0.2942, 0.0443, 0.2468], ["O", 0.7917, 0.5503, 0.9718], ["O", 0.5651, 0.175, 0.0483], ["O", 0.8702, 0.7363, 0.481], ["Ti", 0.6981, 0.7874, 0.477]]}, "run_times": ["r²SCAN and HSE06 on the channel's crystal in our DFT code (4 atoms): 11 s on 16 vCPUs (Intel Xeon).", "melt, quench and vibrations of the glass with PET-MAD, 6 runs (102 atoms): 1,870 to 2,064 s each on 4 vCPUs (AMD EPYC).", "r²SCAN relaxation of the glass in our DFT code, 6 runs (102 atoms): 342 to 1,065 s each on 16 vCPUs (Intel Xeon).", "levels of the glass in our DFT code, once with HSE06 and twice with dielectric-dependent PBE0, 6 runs (102 atoms): 423 to 748 s each on 16 vCPUs (Intel Xeon).", "melt and quench of the insulator on the channel with PET-MAD, 10 runs (284 atoms): 1,243 to 2,596 s each on 16 vCPUs (AMD EPYC).", "r²SCAN relaxation of the stack in our DFT code, 10 runs (374 atoms): 586 to 868 s each on 16 vCPUs (Intel Xeon)."]}